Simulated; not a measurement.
{"formula": "Ag3SbS4", "space_group": "Pmn2_1", "property": "piezoelectric response", "method": {"name": "r²SCAN, from the Berry phases and stresses of strained cells, the Born charges and the vibrations at Γ, at 0 K", "program": "dft", "known_error": "In our tests of r²SCAN on three crystals like wurtzite, d₃₃ was 2 to 20% from the measured one, and a soft crystal's coefficients, or those whose electrons' and atoms' parts largely cancel, can be much further off."}, "notes": ["The coefficients are the independent ones of one domain, in Voigt's notation, with x along a and y in the plane of a and b. e is for a held strain, and d for a free crystal. Both change sign in the inverted crystal.", "The values leave out spin–orbit coupling.", "The remaining notes are on the crystal's structure and ground state.", "r²SCAN puts Cu's and Ag's filled d levels too high, so such a compound's gap is typically 0.6 to 1.1 eV too narrow, and can close."], "caution": "Some of these results are doubtful; see the notes after them.", "structure": {"cell": {"a": 8.063, "b": 7.106, "c": 6.762}, "sites": [["Ag", "2a", 0, 0.1532, 0], ["Ag", "4b", 0.2424, 0.3209, 0.4792], ["Sb", "2a", 0, 0.8233, 0.4928], ["S", "2a", 0, 0.1339, 0.6206], ["S", "2a", 0, 0.8206, 0.1428], ["S", "4b", 0.2404, 0.6618, 0.6065]], "relaxed_in": "r²SCAN", "starting_structure": "a calculated one from the Open Quantum Materials Database"}, "values": {"largest_longitudinal_e_C_per_m2": 0.49, "largest_longitudinal_d_pC_per_N": 13.5, "largest_shear_d_pC_per_N": 23.1, "size_of_hydrostatic_d_pC_per_N": 0.9, "largest_longitudinal_g_mV_m_per_N": 130, "largest_thickness_coupling_k2_percent": 3.0, "largest_shear_thickness_coupling_k2_percent": 7.8, "largest_clamped_film_e31f_C_per_m2": 0.55, "largest_harvesting_figure_GPa": 3.2, "e_C_per_m2": {"e15": 0.19, "e24": 0.2, "e31": 0.2, "e32": 0.29, "e33": -0.49}, "d_pC_per_N": {"d15": 17.7, "d24": 20.3, "d31": 3.8, "d32": 10.5, "d33": -13.5}, "elastic_constants_GPa": {"C11": 63.4, "C12": 43.4, "C13": 36.8, "C22": 68.2, "C23": 44.3, "C33": 81.2, "C44": 10.1, "C55": 10.8, "C66": 9.8}}, "ground_state": {"method": "r²SCAN", "program": "dft", "energy_above_hull_meV_per_atom": 9, "magnetic_order": "none"}, "notes_on_the_results": {"notes": ["Those differ slightly, which adds to the error of any difference between the runs, and can by itself fail a check.", "The longitudinal e is largest in size along c, at −0.49 C/m². Of that, +0.49 comes from the electrons with the atoms held, and −0.98 from the atoms' shifts.", "A plate's most nearly longitudinal thickness vibration has a coupling k² of up to 3.0%, with the plate's normal along c. Along it, the static permittivity with the cell held is 10.6, and the stiffness against stretching is 81 GPa. A shear thickness vibration's k² is up to 7.8%, with the normal along (x, y, z) = (0.00, 0.53, 0.85). Its motion is along (x, y, z) = (0.00, 0.90, −0.45), with an e of 0.33 C/m² in size and a stiffness at zero field of 13.8 GPa. The static permittivity along that normal is 10.5.", "In a film that its substrate holds in the plane, the transverse coefficient e₃₁,f, which is the charge on its faces for a stretch in the plane, is up to 0.55 C/m² in size, with the film's normal along c. With that normal, e₃₁,f is +0.55 C/m² for a stretch along (x, y, z) = (0.00, 1.00, 0.00), against +0.42 for one across that. Of the +0.55, −0.54 comes from the electrons with the atoms held, and +1.09 from the atoms' shifts. The harvesting figure e₃₁,f²/ε is up to 3.2 GPa, with the normal along c, where the film's relative permittivity is 10.9.", "In size, the largest longitudinal d is 13.5 pC/N, along c. The largest voltage coefficient g of a plate with electrodes on its faces, which is d over the free crystal's permittivity, both along its normal, is 130 mV m/N, along c. The largest shear coefficient of any cut is 23.1 pC/N in size, with the field along (x, y, z) = (0.00, 0.51, 0.86), and the shear in a plane that contains the field. The hydrostatic coefficient, which is the polarisation that an equal pressure on all sides gives, is 0.9 pC/N in size. For a field along the polar axis, in whichever sense gives the larger result, the least of the three principal strain coefficients is −10.5 pC/N."]}, "run_times": {"this_property": ["r²SCAN DFPT Γ-point phonons, permittivity and Born charges with their ground state (16 atoms, 96 k-points, further k-points of its own for the field's response): 21 min on 4 vCPUs (Intel Xeon Platinum 8375C).", "r²SCAN single point with Berry-phase polarisation, 6 runs (16 atoms, 294 k-points): 2.1 to 2.5 min each on 16 vCPUs (AMD EPYC), summing to 14 min.", "r²SCAN single point with Berry-phase polarisation (16 atoms, 294 k-points): 91 s on 4 vCPUs (Intel Xeon 6975P-C).", "Together these used 5.2 vCPU-hours."]}}